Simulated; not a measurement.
{"formula": "CoAl4", "space_group": "Cmmm", "property": "relaxed structure and formation energy", "method": {"name": "r²SCAN", "program": "dft", "known_error": "On alloys and other crystals with few anions or none in our tests, it missed measured formation enthalpies by 0.05 eV per atom and volumes by 1.5% on average. Its competing phases and elements may have used one too. Put on one zero, their energies agreed within 0.13 meV per atom in nine of ten, but about one magnetic run in fifty ended in another state."}, "notes": ["A learned potential took the relaxation's first steps, and DFT finished it. No distortion of lower symmetry was looked for, except any that an order of spins or orbitals brings, so the crystal may be unstable against one.", "The hull is built from a list of measured and predicted phases of these elements, in the same method. Most of those were relaxed by a learned potential and then loosely by DFT, which in a few left the potential's cell as it was.", "In our tests the cohesive energies of 22 transition metals missed by 0.4 eV per atom on average, and a compound carries its elements' errors in proportion.", "The states at the Fermi level are averaged over about 0.1 eV.", "A label such as Al1 counts that element's sites, in the structure's order.", "The formation energy is relative to ferromagnetic fcc Co (lower in r²SCAN than its usual form) and fcc Al.", "Our list of phases has no other structure of this formula, so none was compared.", "r²SCAN puts the magnetic metals Cr, Fe and Co too low in energy beside many of their compounds, so one that has been made can seem unstable, most of all where that element is among its competing phases. In our tests, the formation energies of CoSb, Co₂P, Zr₂Co, HfCo₂, FeGe, FeSi and Cr₃Si lay about 0.1 to 0.2 eV per atom above measured ones, but those of Pt's alloys with Cr or Fe (CrPt₃, FePt, FePt₃ and Fe₃Pt) lay about as far below."], "values": {"formation_energy_eV_per_atom": -0.234, "energy_above_hull_meV_per_atom": 72, "cohesive_energy_eV_per_atom": 4.05, "band_gap_eV": 0.0, "states_at_fermi_level_per_eV_per_atom": 0.2, "unenhanced_sommerfeld_coefficient_mJ_per_K2_per_mol_of_atoms": 0.48, "density_g_per_cm3": 3.71, "volume_Å3_per_atom": 14.93, "magnetic_order": "none", "dimensions_of_bonding": 3, "is_polar": false, "nearest_neighbours_Å": {"Co–Al": 2.4}, "neighbours": {"Co": "8 Al (4 at 2.40 and 4 at 2.44 Å) [cube]", "Al1": "2 Co at 2.40 Å and 9 Al at 2.63 to 2.90 Å", "Al2": "2 Co at 2.44 Å and 9 Al at 2.53 to 2.90 Å"}, "lowest_mixture_of_other_formulas": [{"formula": "Co2Al9", "space_group": "P2_1/c", "share_of_atoms": 0.733, "formation_energy_eV_per_atom": -0.283, "structure_is_from": "the Materials Project"}, {"formula": "CoAl3", "space_group": "P6_3/mmc", "share_of_atoms": 0.267, "formation_energy_eV_per_atom": -0.366, "structure_is_by_analogy": true}], "energy_above_that_mixture_meV_per_atom": 72}, "measured": ["Measured on CoAl4 (phase not stated): formation enthalpy -38.5 kcal/mol (298 K).", "Measured on Al4Co (γ): formation enthalpy -161 kJ/mol, or -0.334 eV/atom."], "structure": {"cell": {"a": 4.012, "b": 8.909, "c": 4.178}, "sites": [["Co", "2a", 0, 0, 0], ["Al", "4i", 0, 0.3522, 0], ["Al", "4j", 0, 0.1422, 0.5]], "relaxed_in": "r²SCAN", "before_relaxation": {"source": "a calculated one from the Alexandria database", "space_group": "Cmmm", "cell": {"a": 4.045, "b": 8.971, "c": 4.221}, "sites": [["Co", "2a", 0, 0, 0], ["Al", "4i", 0, 0.3526, 0], ["Al", "4j", 0, 0.1425, 0.5]]}}, "notes_on_the_results": {"notes": ["No lower state came from starting with parallel or opposed spins."]}, "run_times": {"relaxation_and_ground_state": ["The learned potential PET-OMat, first guess at the structure, which DFT may not use (5 atoms): 8 s on 4 vCPUs (Intel Xeon).", "r²SCAN single point, 12 runs: from 6 s (5 atoms, 144 k-points, spin-polarised) to 12 s (10 atoms, 240 k-points, spin-polarised, light settings) on 4 vCPUs (AMD EPYC), summing to 99 s.", "r²SCAN single point, 2 runs (10 atoms, spin-polarised, light settings): 5 s (200 k-points) and 8 s (240 k-points) on 16 vCPUs (AMD EPYC).", "r²SCAN relaxation (5 atoms, 640 k-points, 6 steps): 11 s on 4 vCPUs (AMD EPYC).", "r²SCAN single point with band energies (5 atoms, 640 k-points, bands at 456 k-points): 12 s on 4 vCPUs (AMD EPYC).", "Together these used 12 vCPU-minutes."]}}